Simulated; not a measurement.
{"formula": "ScFeGa3", "space_group": "Pm-3m", "property": "altermagnetism and spin splitting", "method": {"name": "r²SCAN", "program": "dft", "known_error": "Its classing of a given order agreed with a second analysis for all 137 antiferromagnets in our tests, so it is as sure as the calculated order and structure."}, "notes": ["The remaining notes are on the crystal's structure and ground state.", "r²SCAN puts the magnetic metals Cr, Fe and Co too low in energy beside many of their compounds, so one that has been made can seem unstable, most of all where that element is among its competing phases.", "A non-collinear magnetic order, of which none was calculated, may be lower.", "r²SCAN can give a metal moments that are too large, or that the real one lacks, and can choose the wrong order."], "caution": "The crystal's structure or ground state is in some doubt; see the notes after the results.", "structure": {"cell": {"a": 6.158}, "sites": [["Sc", "3c", 0, 0.5, 0.5], ["Fe", "3d", 0.5, 0, 0], ["Ga", "1b", 0.5, 0.5, 0.5], ["Ga", "8g", 0.2149, 0.2149, 0.2149]], "relaxed_in": "r²SCAN", "starting_structure": "a calculated one, made by putting other elements into a structure from the Materials Project or the Crystallography Open Database and relaxing it with the learned potential PET-OMat"}, "values": {"is_altermagnet": false, "largest_spin_moment_within_a_sphere_μB": 2.27}, "ground_state": {"method": "r²SCAN", "program": "dft", "energy_above_hull_meV_per_atom": 45, "magnetic_order": "antiferromagnetic", "kind_of_order_is_decided_in_this_method": false}, "notes_on_the_results": {"notes": ["In the calculated order, spins are opposed in 2/3 of the Fe–Fe pairs at 4.35 Å and in 1/3 at 6.16 Å. The real crystal's pattern can be another.", "It isn't an altermagnet, since a translation takes one spin's atoms to the other's, which makes the two spins' bands the same at every k-point. None of the orders that were searched is one.", "The remaining notes are on the crystal's structure and ground state.", "The magnetic order is undecided, since the lowest states are too close to rank with confidence.", "In its magnetic order, a distortion shifts atoms by up to 0.05 Å, which is averaged out in the structure that is given."]}}